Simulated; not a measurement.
{"formula": "WO3", "space_group": "P2_1/c", "property": "large polarons", "method": {"name": "r²SCAN, by Fröhlich's model and Feynman's solution of it, from the band masses, the Born charges and the vibrations at Γ", "program": "dft", "known_error": "In our tests on six simple semiconductors and halides, the electrons' coupling lay within 20% of the value that follows from measurements in five (listed by Devreese, arXiv:cond-mat/0004497) and was half of it in CuCl (whose measured phonon we took from memory), and holes, edges of d or f bands and compounds of Pb, Bi or Po weren't tested."}, "notes": ["Spin–orbit coupling is left out. Where an edge is made of the levels of W, other than s levels, it can change that carrier's mass severalfold, and the other values change with the mass.", "Masses are in electron masses, at the polar phonons' energy from each band edge, and α is the Fröhlich coupling. The model leaves out short-range forces, which can trap a carrier whatever its α.", "Here k is in the reciprocal vectors of the cell that is given.", "The remaining notes are on the crystal's structure and ground state.", "The gap in r²SCAN is typically 20 to 30% too narrow, by our tests."], "caution": "The crystal's structure or ground state is in some doubt; see the notes after the results.", "structure": {"cell": {"a": 3.879, "b": 7.634, "c": 7.402, "beta": 89.95}, "sites": [["W", "4e", 0.0525, 0.2189, 0.2511], ["O", "4e", -0.0016, 0.2849, 1.0018], ["O", "4e", 0.0054, 0.5094, 0.7144], ["O", "4e", 0.4937, 0.7378, 0.2504]], "relaxed_in": "r²SCAN", "starting_structure": "a calculated one from the Materials Project"}, "values": {"electron_frohlich_coupling": 1.81, "electron_polaron_binding_meV": 144, "electron_polaron_mass_m_e": 0.74, "hole_frohlich_coupling": null, "hole_polaron_binding_meV": null, "hole_polaron_mass_m_e": null, "mean_longitudinal_polar_phonon_meV": 78}, "ground_state": {"method": "r²SCAN", "program": "dft", "energy_above_hull_meV_per_atom": 5, "magnetic_order": "none"}, "notes_on_the_results": {"notes": ["ε∞ is 5.22 and ε₀ is 73.5, and 1/ε∞ − 1/ε₀, as a mean over directions, is 0.167. The longitudinal polar modes that screen most lie between 32 and 122 meV. One mean stands for them only roughly.", "Electrons, at Γ: the conductivity mass is 0.45, and α uses ⟨√m⟩² = 0.63. Summed over the polar modes, α is 1.81, and with a mean phonon of 77 meV the length √(ħ/2mω) is 8.8 Å. The polaron is bound by 144 meV, and its mass is 0.74. With the band's anisotropy, the coupling adds to the polaron's mass, to first order, as α = 2.57 would in a round band. By direction and band, the masses run from about 0.26 to 26 or more, so one mass stands for them only roughly. Many carriers would lie further from the edge than the band was followed, so the conductivity mass and the polaron's mass are rough. At the zone-boundary point k = (0.5, 0, 0) the conduction bands are within 0.05 eV of this edge, which a parabola with that conductivity mass wouldn't be, so the electrons' values are rough.", "Holes, at the zone-boundary point k = (0.5, 0, 0): by our interpolation, one of their bands is flat, or curves the other way, in some direction, so no mass is given, and the model isn't applied.", "Each band within 0.12 eV of an edge is calculated out to 0.4 Å⁻¹ from it, and interpolated smoothly between the calculated directions. The conductivity mass is from the carriers' mean squared speed in those bands, by Boltzmann's weights. Their kT is set to two fifths of the phonons' energy, so that a parabolic band's current would be carried at that energy.", "For the coupling and the range of masses, a band is taken as a parabola in each direction, which understates α and the polaron's mass where it flattens further out. Where it doesn't reach the phonons' energy, the parabola is fitted where it comes nearest to that, and is rough. In the coupling, a split-off band counts by its Boltzmann factor at 300 K, or is left out if it's over 0.04 eV away and flat in some direction. A polaron's mass is the conductivity mass times the factor that Feynman's whole solution gives for the ellipsoid that best fits its band.", "The remaining notes are on the crystal's structure and ground state.", "The crystal lies 5 meV per atom above another structure of this formula, a measured one (COD 2106293) in space group P-1."]}, "run_times": {"this_property": ["r²SCAN DFPT Γ-point phonons, permittivity and Born charges with their ground state (16 atoms, 72 k-points, 360-point k-mesh for the field's response in a reduced basis): 4.1 min on 16 vCPUs (AMD EPYC).", "r²SCAN single point with band energies, 2 runs (16 atoms, 54 k-points, bands at 105 k-points): 5 s each on 16 vCPUs (AMD EPYC).", "r²SCAN single point with band energies (16 atoms, 54 k-points, bands at 169 k-points): 58 s on 4 vCPUs (Intel Xeon).", "Together these used 72 vCPU-minutes."]}}